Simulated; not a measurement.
{"formula": "Cu2US4", "space_group": "Imma", "property": "magnetic ground state among collinear orders", "method": {"name": "r²SCAN", "program": "dft", "known_error": "On compounds of Ce, Yb and the actinides in our tests, it told rightly whether a magnet has a net moment or is an antiferromagnet in 29 of 41, and gave moments to 30 of 43 that have no magnetic order. Its competing phases and elements may have used any of our builds. Put on one zero, their energies agreed within 0.13 meV per atom in nine of ten, but about one magnetic run in fifty ended in another state."}, "notes": ["The moments are spins alone, and a site's is that within a sphere whose radius is about 0.4 of its atom's shortest bond.", "A label such as S1 counts that element's sites, in the structure's order.", "The values with spin–orbit coupling rest on a further run, with no atom moved and the spins started along c. All the others leave it out. A small change in an actinide's spin doesn't show that the coupling matters little.", "A partly filled 5f shell has several states in r²SCAN, and a calculation can end in one that is up to 0.1 eV per atom above the lowest, with another gap and another ranking of the magnetic orders.", "The moments on uranium are the spins alone, without the orbital moment, which opposes the spin and is usually as large or larger. The real moments on uranium, and their order, may be quite different, or they may vanish.", "r²SCAN puts the filled 5f levels of uranium too high and the empty ones too low, which can close a gap.", "r²SCAN can give a metal moments that are too large, or that the real one lacks, and can choose the wrong order."], "caution": "Some of these results are doubtful; see the notes after them.", "values": {"magnetic_order": "antiferromagnetic", "kind_of_order_is_decided_in_this_method": true, "net_moment_μB_per_formula_unit": 0.0, "site_moments_μB": {"U": [1.21, -1.21], "S1": [0.05, -0.05]}, "with_spin_orbit": {"sizes_of_spin_moments_μB": {"U": 1.09}}, "without_it_on_the_same_k_points": {"sizes_of_spin_moments_μB": {"U": 1.21}}, "list_of_orders": [{"order": "the ground state's order (spins opposed in all of the U–U pairs at 3.94 Å and none at 6.00 Å)", "energy_meV_per_magnetic_atom": -7.8}, {"order": "spins opposed in half of the U–U pairs at 3.94 Å and half at 6.00 Å", "energy_meV_per_magnetic_atom": -3.2}, {"order": "spins opposed in all of the U–U pairs at 3.94 Å and half at 6.00 Å", "energy_meV_per_magnetic_atom": -2.5}, {"order": "spins opposed in all of the U–U pairs at 3.94 Å and all at 6.00 Å", "energy_meV_per_magnetic_atom": -1.9}, {"order": "parallel spins", "energy_meV_per_magnetic_atom": 0}]}, "structure": {"cell": {"a": 7.447, "b": 7.888, "c": 9.406}, "sites": [["Cu", "4c", 0.25, 0.25, 0.25], ["Cu", "4e", 0, 0.25, 0.6488], ["U", "4a", 0, 0, 0], ["S", "8h", 0, 0.0216, 0.2684], ["S", "8i", 0.2439, 0.25, 0.9984]], "relaxed_in": "r²SCAN", "starting_structure": "a calculated one from the Alexandria database"}, "ground_state": {"method": "r²SCAN", "program": "dft", "energy_above_hull_meV_per_atom": 107}, "notes_on_the_results": {"notes": ["By their coarse meshes of k-points, the list's energies can be several meV off.", "Spins are opposed in all of the U–U pairs at 3.94 Å. The spins form alternating (010) layers, 3.9 Å apart.", "This is the lowest state found from ten collinear starts. The list's distances and energies, per U, are from rougher runs with fewer k-points, on the structure relaxed from parallel spins. With the full k-points, and relaxed only where that promised a gain, this state lies 7.5 meV per U below parallel spins. Relaxing this order promised next to no gain, so its structure is the one to which the parallel start relaxed. The list leaves out further states, from +0.2 up."]}}